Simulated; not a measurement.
{"material": "amorphous Y₀.₇P₀.₃O₁.₈ on SiGe", "family": "amorphous insulators on silicon, germanium and other cubic channels", "design": {"channel": "SiGe", "host": "Y", "guest": "P", "share": 0.3, "nitrogen": 0}, "what": "one periodic stack of amorphous Y₀.₇P₀.₃O₁.₈ and SiGe(001), with two interfaces", "formula": "Y28Ge44O88P12Si44", "method": "A stack is periodic, with two abrupt interfaces on SiGe(001), and has no native oxide, interlayer, hydrogen or fixed charge. The insulator has just enough extra anions to take the electrons of the faces' cut bonds. The channel is an unstrained, ordered cell of eight atoms, and not a random alloy. The insulator was melted and quenched between the faces by the learned potential PET-MAD, with every mass set to 25 u, under restraints that keep the channel whole, its back bonds free of anions, the anions apart and the film unpolarised. Then r²SCAN relaxed it for up to about eight steps at one k-point, with the channel's inner planes held, and lined up the two sides by the potentials at their atoms. The insulator's edges are medians over 6 cells of the glass alone, which PET-MAD quenched and r²SCAN relaxed. They are from PBE0 with 1/ε∞ of exact exchange, in one snapshot of PET-MAD's zero-point and 300 K vibrations. The channel's edges are HSE06's at r²SCAN's lattice, with the valence edge raised as spin–orbit coupling raises r²SCAN's. The code is our DFT code, but for the channel's lattice and spin–orbit shift and the glass's ε∞, which are VASP's.", "check_against_measurements": {"summary": "This method failed its check, against internal photoemission from one group on 12 channels and photoemission from seven groups on silicon. Between channels, a change in the insulator's conduction edge over the channel's valence edge was 0.68 eV off (root mean square), where 0.5 was allowed and predicting no change gives 0.70. A change of insulator was 0.69 eV off for electrons, against 0.64, and 0.87 for holes, against 0.92. Without silica, both were about twice as far off as predicting no change. Against internal photoemission, the conduction edges of insulators other than silica lay 0.5 eV too low on silicon, on average, and 0.5 eV too high on germanium. Barriers for holes were 0.7 eV too high on average, and Al₂O₃'s and HfO₂'s on silicon 0.9 to 2.3 eV too high. Nine of the alloy channels weren't compared, SiGe among them. The channel's gap, which the barrier for electrons subtracts, is unchecked, as are the density, the permittivity and the bonds.", "properties": {}}, "caveats": ["The potential feels no long-range field, and it sets where the ions near the interface end up, and so the interface's dipole. Melting eight pairs again in r²SCAN moved their mean barriers by up to 0.7 eV, and the standard errors leave that out.", "A stack has a gap if r²SCAN gives it over 0.3 eV at its one k-point. The others are averaged in, and the mean is unsound if they are the majority.", "By our own rule, a cell is partly crystallised if its cations' strongest Bragg peak is over half a perfect crystal's. Glassy ones have 0.15 to 0.4 of it, and some lie between.", "The hybrid's gaps of these glasses can miss those of real films by about 2 eV either way. Silica's is 9.9 eV against a measured 8.9 (Afanas'ev and Stesmans, 2000)."], "this_stack": {"electron_barrier_ev": 2.487, "hole_barrier_ev": 3.689, "r2scan_gap_at_one_k_point_ev": 0.715}, "mean_of_all_stacks": {"electron_barrier_ev": 2.742, "hole_barrier_ev": 3.435, "percent_with_a_gap": 100.0}, "partly_crystallised": false, "strongest_bragg_peak_of_the_cations": 0.207, "mean_atom_of_the_channel_faces": {"bonds_to_insulator_anions": 2.062, "bonds_to_insulator_cations": 0.0, "bonds_along_the_face": 0.0, "share_with_under_four_bonds": 0.0}, "largest_force_left_ev_angstrom": 0.082, "quench_ps": 14.4, "structure_from_learned_potential": {"lattice_angstrom": [[11.106, 0.0, 0.0], [0.0, 11.106, 0.0], [0.0, 0.0, 30.58]], "sites_fractional": [["Si", 0.0517, 0.0142, 0.4822], ["Ge", 0.247, 0.2257, 0.4477], ["Si", 0.9951, 0.4578, 0.4513], ["Ge", 0.2461, 0.7658, 0.455], ["Si", 0.4846, 0.9453, 0.4614], ["Ge", 0.7658, 0.254, 0.441], ["Si", 0.5272, 0.5431, 0.4611], ["Ge", 0.7443, 0.7385, 0.4512], ["Si", 0.1236, 0.3584, 0.4036], ["Ge", 0.3973, 0.1057, 0.4116], ["Si", 0.1111, 0.8962, 0.4136], ["Ge", 0.3779, 0.6301, 0.4118], ["Si", 0.6147, 0.3868, 0.4105], ["Ge", 0.8971, 0.1016, 0.408], ["Si", 0.617, 0.8656, 0.4073], ["Ge", 0.8925, 0.6189, 0.4107], ["Si", 0.9961, 0.2416, 0.3604], ["Ge", 0.2485, 0.0009, 0.3651], ["Si", 0.0067, 0.7561, 0.3658], ["Ge", 0.2501, 0.5, 0.3649], ["Si", 0.5031, 0.2502, 0.3652], ["Ge", 0.7447, 0.9988, 0.3637], ["Si", 0.4986, 0.7447, 0.3623], ["Ge", 0.7494, 0.504, 0.3645], ["Si", 0.1223, 0.125, 0.3178], ["Ge", 0.3778, 0.375, 0.3178], ["Si", 0.1223, 0.625, 0.3178], ["Ge", 0.3778, 0.875, 0.3178], ["Si", 0.6223, 0.125, 0.3178], ["Ge", 0.8778, 0.375, 0.3178], ["Si", 0.6223, 0.625, 0.3178], ["Ge", 0.8778, 0.875, 0.3178], ["Si", 0.0027, 0.0, 0.2724], ["Ge", 0.2472, 0.25, 0.2724], ["Si", 0.0027, 0.5, 0.2724], ["Ge", 0.2472, 0.75, 0.2724], ["Si", 0.5027, 0.0, 0.2724], ["Ge", 0.7472, 0.25, 0.2724], ["Si", 0.5027, 0.5, 0.2724], ["Ge", 0.7472, 0.75, 0.2724], ["Si", 0.1223, 0.375, 0.227], ["Ge", 0.3778, 0.125, 0.227], ["Si", 0.1223, 0.875, 0.227], ["Ge", 0.3778, 0.625, 0.227], ["Si", 0.6223, 0.375, 0.227], ["Ge", 0.8778, 0.125, 0.227], ["Si", 0.6223, 0.875, 0.227], ["Ge", 0.8778, 0.625, 0.227], ["Si", 0.0027, 0.25, 0.1816], ["Ge", 0.2472, 0.0, 0.1816], ["Si", 0.0027, 0.75, 0.1816], ["Ge", 0.2472, 0.5, 0.1816], ["Si", 0.5027, 0.25, 0.1816], ["Ge", 0.7472, 0.0, 0.1816], ["Si", 0.5027, 0.75, 0.1816], ["Ge", 0.7472, 0.5, 0.1816], ["Si", 0.1223, 0.125, 0.1362], ["Ge", 0.3778, 0.375, 0.1362], ["Si", 0.1223, 0.625, 0.1362], ["Ge", 0.3778, 0.875, 0.1362], ["Si", 0.6223, 0.125, 0.1362], ["Ge", 0.8778, 0.375, 0.1362], ["Si", 0.6223, 0.625, 0.1362], ["Ge", 0.8778, 0.875, 0.1362], ["Si", 0.997, 0.0077, 0.0922], ["Ge", 0.2481, 0.2496, 0.09], ["Si", 0.0027, 0.5004, 0.0885], ["Ge", 0.2472, 0.7511, 0.09], ["Si", 0.5061, 0.9987, 0.0889], ["Ge", 0.7477, 0.251, 0.0892], ["Si", 0.4957, 0.5103, 0.0937], ["Ge", 0.7504, 0.7486, 0.0871], ["Si", 0.1246, 0.3761, 0.0437], ["Ge", 0.3833, 0.1269, 0.0443], ["Si", 0.1168, 0.8828, 0.0494], ["Ge", 0.3864, 0.6361, 0.0446], ["Si", 0.6137, 0.387, 0.0509], ["Ge", 0.8882, 0.1359, 0.0427], ["Si", 0.6248, 0.8786, 0.0406], ["Ge", 0.8903, 0.6282, 0.0384], ["Si", 0.029, 0.2407, 0.9945], ["Ge", 0.229, 0.0179, 0.0032], ["Si", 0.9975, 0.7856, 0.997], ["Ge", 0.2705, 0.4925, 0.0016], ["Si", 0.4781, 0.2872, 0.0053], ["Ge", 0.7724, 0.9975, 0.9971], ["Si", 0.5216, 0.7391, 0.9943], ["Ge", 0.7196, 0.5199, 0.0012], ["P", 0.002, 0.6257, 0.8754], ["P", 0.6664, 0.4816, 0.6845], ["O", 0.7971, 0.7047, 0.6265], ["O", 0.3086, 0.0046, 0.5898], ["O", 0.1519, 0.358, 0.8729], ["O", 0.8943, 0.169, 0.6543], ["O", 0.023, 0.8984, 0.7778], ["O", 0.8016, 0.3586, 0.7684], ["O", 0.7161, 0.8575, 0.8935], ["O", 0.4408, 0.1714, 0.5503], ["Y", 0.6816, 0.0577, 0.8762], ["Y", 0.9055, 0.8983, 0.9092], ["O", 0.6442, 0.1582, 0.683], ["Y", 0.7056, 0.5483, 0.7814], ["O", 0.0034, 0.5007, 0.7166], ["O", 0.3002, 0.6158, 0.5749], ["Y", 0.9882, 0.0829, 0.8123], ["O", 0.3712, 0.3686, 0.984], ["O", 0.8817, 0.6611, 0.7668], ["O", 0.675, 0.2074, 0.8131], ["O", 0.6916, 0.9147, 0.7539], ["P", 0.2079, 0.6586, 0.608], ["O", 0.2924, 0.9234, 0.8666], ["O", 0.1035, 0.3677, 0.7885], ["O", 0.9325, 0.8625, 0.7042], ["O", 0.7722, 0.3939, 0.6728], ["O", 0.6024, 0.5161, 0.6423], ["Y", 0.5022, 0.0038, 0.5772], ["O", 0.4371, 0.7535, 0.8116], ["O", 0.7384, 0.9179, 0.6482], ["O", 0.872, 0.3748, 0.4612], ["Y", 0.7123, 0.2541, 0.619], ["O", 0.3135, 0.3513, 0.8183], ["O", 0.0826, 0.6826, 0.59], ["O", 0.3276, 0.4514, 0.7075], ["O", 0.7742, 0.0459, 0.9427], ["O", 0.2825, 0.6127, 0.7775], ["P", 0.7714, 0.3032, 0.814], ["O", 0.1332, 0.1414, 0.9786], ["O", 0.0389, 0.0218, 0.883], ["O", 0.9342, 0.0854, 0.499], ["Y", 0.9781, 0.7434, 0.5325], ["O", 0.8538, 0.8789, 0.5771], ["O", 0.7238, 0.5926, 0.7068], ["O", 0.7129, 0.2146, 0.4949], ["O", 0.1069, 0.7391, 0.7255], ["Y", 0.2506, 0.4869, 0.5218], ["O", 0.3099, 0.3081, 0.4919], ["O", 0.8147, 0.8226, 0.493], ["Y", 0.8665, 0.3971, 0.5338], ["O", 0.261, 0.9576, 0.9519], ["O", 0.7081, 0.257, 0.9018], ["O", 0.5238, 0.4023, 0.9063], ["Y", 0.2452, 0.1629, 0.553], ["O", 0.7206, 0.4296, 0.9487], ["O", 0.8335, 0.9942, 0.8397], ["O", 0.3883, 0.009, 0.7962], ["O", 0.6358, 0.6324, 0.4789], ["Y", 0.7931, 0.0215, 0.7075], ["P", 0.5056, 0.166, 0.6756], ["P", 0.9983, 0.2194, 0.6249], ["O", 0.466, 0.0445, 0.6554], ["O", 0.1755, 0.6701, 0.4935], ["P", 0.4186, 0.6365, 0.7863], ["O", 0.4833, 0.2699, 0.643], ["O", 0.0798, 0.1319, 0.6017], ["O", 0.4825, 0.5224, 0.8035], ["Y", 0.7674, 0.013, 0.5226], ["O", 0.916, 0.1355, 0.7463], ["O", 0.5722, 0.2518, 0.9647], ["Y", 0.0657, 0.5698, 0.7784], ["O", 0.6784, 0.1018, 0.5787], ["O", 0.9703, 0.5278, 0.8405], ["O", 0.677, 0.3897, 0.5634], ["O", 0.9508, 0.5713, 0.9175], ["O", 0.4577, 0.7879, 0.9512], ["O", 0.3913, 0.6447, 0.8853], ["O", 0.9235, 0.2996, 0.5928], ["Y", 0.4966, 0.8808, 0.7568], ["P", 0.3932, 0.0026, 0.846], ["O", 0.8399, 0.5829, 0.5456], ["O", 0.8811, 0.8731, 0.9859], ["Y", 0.5604, 0.7534, 0.8774], ["P", 0.1804, 0.3133, 0.8257], ["Y", 0.4248, 0.3614, 0.7556], ["O", 0.0772, 0.9032, 0.514], ["O", 0.0659, 0.781, 0.9509], ["Y", 0.5394, 0.298, 0.5173], ["O", 0.4359, 0.1873, 0.7182], ["O", 0.1992, 0.5604, 0.6448], ["P", 0.054, 0.8714, 0.7298], ["O", 0.164, 0.1158, 0.4843], ["O", 0.4778, 0.6634, 0.741], ["Y", 0.3364, 0.4713, 0.8896], ["O", 0.4673, 0.4917, 0.5065], ["O", 0.1387, 0.6464, 0.8731], ["O", 0.2414, 0.3531, 0.5771], ["O", 0.6373, 0.8104, 0.5848], ["Y", 0.8958, 0.387, 0.8955], ["O", 0.9389, 0.7449, 0.8622], ["O", 0.0479, 0.462, 0.5015], ["O", 0.5194, 0.9467, 0.8574], ["Y", 0.2997, 0.6624, 0.7017], ["Y", 0.2781, 0.9546, 0.6573], ["Y", 0.8135, 0.8199, 0.8051], ["Y", 0.2616, 0.7609, 0.9199], ["Y", 0.6695, 0.5958, 0.5766], ["O", 0.1645, 0.1757, 0.8264], ["Y", 0.9343, 0.3141, 0.7165], ["O", 0.9703, 0.3002, 0.9526], ["O", 0.2486, 0.555, 0.9499], ["O", 0.2555, 0.7663, 0.6351], ["Y", 0.9064, 0.6589, 0.6938], ["O", 0.8894, 0.2565, 0.8365], ["O", 0.3865, 0.1243, 0.8698], ["P", 0.7588, 0.8329, 0.6103], ["O", 0.3703, 0.8634, 0.4771], ["O", 0.673, 0.6968, 0.8215], ["O", 0.7378, 0.4199, 0.8398], ["O", 0.1338, 0.9643, 0.7082], ["P", 0.6261, 0.3374, 0.928], ["O", 0.0757, 0.2968, 0.6574], ["O", 0.5651, 0.9792, 0.504], ["O", 0.5906, 0.4266, 0.7216], ["Y", 0.2681, 0.3738, 0.646], ["O", 0.3699, 0.848, 0.7054], ["O", 0.6207, 0.635, 0.9808], ["Y", 0.2007, 0.0932, 0.9016]]}, "structure_after_r2scan": {"lattice_angstrom": [[11.106, 0.0, 0.0], [0.0, 11.106, 0.0], [0.0, 0.0, 30.58]], "sites_fractional": [["Si", 0.0602, 0.9818, 0.4817], ["Ge", 0.2321, 0.2145, 0.4496], ["Si", 0.9935, 0.4587, 0.4525], ["Ge", 0.2677, 0.7521, 0.4515], ["Si", 0.4891, 0.9451, 0.4579], ["Ge", 0.7774, 0.2487, 0.4414], ["Si", 0.532, 0.5186, 0.4596], ["Ge", 0.7385, 0.7276, 0.4512], ["Si", 0.1189, 0.3535, 0.4044], ["Ge", 0.3945, 0.1089, 0.4132], ["Si", 0.1212, 0.8792, 0.4148], ["Ge", 0.3908, 0.6167, 0.4092], ["Si", 0.624, 0.3744, 0.4099], ["Ge", 0.9037, 0.0974, 0.407], ["Si", 0.6214, 0.8612, 0.4059], ["Ge", 0.8917, 0.6162, 0.411], ["Si", 0.9925, 0.2413, 0.3594], ["Ge", 0.2473, 0.9985, 0.3657], ["Si", 0.0062, 0.7537, 0.3657], ["Ge", 0.2484, 0.4955, 0.3649], ["Si", 0.5018, 0.2479, 0.3648], ["Ge", 0.7458, 0.0002, 0.3633], ["Si", 0.5006, 0.7432, 0.3609], ["Ge", 0.7498, 0.5009, 0.364], ["Si", 0.1223, 0.125, 0.3178], ["Ge", 0.3778, 0.375, 0.3178], ["Si", 0.1223, 0.625, 0.3178], ["Ge", 0.3778, 0.875, 0.3178], ["Si", 0.6223, 0.125, 0.3178], ["Ge", 0.8778, 0.375, 0.3178], ["Si", 0.6223, 0.625, 0.3178], ["Ge", 0.8778, 0.875, 0.3178], ["Si", 0.0027, 0.0, 0.2724], ["Ge", 0.2472, 0.25, 0.2724], ["Si", 0.0027, 0.5, 0.2724], ["Ge", 0.2472, 0.75, 0.2724], ["Si", 0.5027, 0.0, 0.2724], ["Ge", 0.7472, 0.25, 0.2724], ["Si", 0.5027, 0.5, 0.2724], ["Ge", 0.7472, 0.75, 0.2724], ["Si", 0.1223, 0.375, 0.227], ["Ge", 0.3778, 0.125, 0.227], ["Si", 0.1223, 0.875, 0.227], ["Ge", 0.3778, 0.625, 0.227], ["Si", 0.6223, 0.375, 0.227], ["Ge", 0.8778, 0.125, 0.227], ["Si", 0.6223, 0.875, 0.227], ["Ge", 0.8778, 0.625, 0.227], ["Si", 0.0027, 0.25, 0.1816], ["Ge", 0.2472, 0.0, 0.1816], ["Si", 0.0027, 0.75, 0.1816], ["Ge", 0.2472, 0.5, 0.1816], ["Si", 0.5027, 0.25, 0.1816], ["Ge", 0.7472, 0.0, 0.1816], ["Si", 0.5027, 0.75, 0.1816], ["Ge", 0.7472, 0.5, 0.1816], ["Si", 0.1223, 0.125, 0.1362], ["Ge", 0.3778, 0.375, 0.1362], ["Si", 0.1223, 0.625, 0.1362], ["Ge", 0.3778, 0.875, 0.1362], ["Si", 0.6223, 0.125, 0.1362], ["Ge", 0.8778, 0.375, 0.1362], ["Si", 0.6223, 0.625, 0.1362], ["Ge", 0.8778, 0.875, 0.1362], ["Si", 0.9955, 0.0074, 0.0923], ["Ge", 0.2475, 0.2496, 0.0905], ["Si", 0.0011, 0.5001, 0.0888], ["Ge", 0.247, 0.7513, 0.0909], ["Si", 0.5042, 0.9992, 0.0893], ["Ge", 0.747, 0.2512, 0.0897], ["Si", 0.4954, 0.5101, 0.0942], ["Ge", 0.7493, 0.7479, 0.0874], ["Si", 0.1214, 0.3736, 0.0445], ["Ge", 0.3802, 0.1255, 0.044], ["Si", 0.1149, 0.8799, 0.05], ["Ge", 0.3839, 0.6342, 0.0452], ["Si", 0.6104, 0.3846, 0.0513], ["Ge", 0.883, 0.1333, 0.0424], ["Si", 0.62, 0.8748, 0.0414], ["Ge", 0.8862, 0.6246, 0.0381], ["Si", 0.0265, 0.2367, 0.9962], ["Ge", 0.226, 0.0139, 0.0041], ["Si", 0.9934, 0.7829, 0.9983], ["Ge", 0.2666, 0.4901, 0.004], ["Si", 0.4726, 0.2873, 0.0059], ["Ge", 0.7666, 0.9906, 0.9989], ["Si", 0.518, 0.7354, 0.9951], ["Ge", 0.7133, 0.5182, 0.002], ["P", 0.9966, 0.6187, 0.8793], ["P", 0.6574, 0.4697, 0.6871], ["O", 0.7897, 0.7038, 0.6314], ["O", 0.3002, 0.9913, 0.5863], ["O", 0.1505, 0.3431, 0.8776], ["O", 0.8907, 0.1577, 0.658], ["O", 0.0165, 0.8948, 0.7799], ["O", 0.7904, 0.3486, 0.7711], ["O", 0.7166, 0.8471, 0.8879], ["O", 0.4271, 0.1568, 0.5433], ["Y", 0.6742, 0.053, 0.8772], ["Y", 0.9005, 0.8964, 0.9107], ["O", 0.6262, 0.1422, 0.6882], ["Y", 0.6974, 0.538, 0.7851], ["O", 0.9932, 0.4949, 0.7216], ["O", 0.3158, 0.6043, 0.5822], ["Y", 0.9845, 0.0763, 0.8144], ["O", 0.3684, 0.3694, 0.9825], ["O", 0.8698, 0.6551, 0.7717], ["O", 0.6708, 0.1956, 0.8163], ["O", 0.679, 0.9031, 0.7577], ["P", 0.2068, 0.6446, 0.6086], ["O", 0.2834, 0.9204, 0.8669], ["O", 0.1004, 0.3657, 0.7934], ["O", 0.9184, 0.8567, 0.7076], ["O", 0.7633, 0.3824, 0.6749], ["O", 0.5955, 0.5115, 0.6455], ["Y", 0.4896, 0.9932, 0.5728], ["O", 0.4327, 0.75, 0.813], ["O", 0.7306, 0.9218, 0.6488], ["O", 0.8738, 0.3729, 0.4649], ["Y", 0.7156, 0.2361, 0.6222], ["O", 0.31, 0.3479, 0.8221], ["O", 0.0918, 0.6459, 0.5818], ["O", 0.316, 0.4559, 0.7112], ["O", 0.7596, 0.0313, 0.9435], ["O", 0.2711, 0.6154, 0.7801], ["P", 0.7649, 0.2939, 0.8171], ["O", 0.1318, 0.1391, 0.9798], ["O", 0.0341, 0.0193, 0.8851], ["O", 0.9387, 0.0494, 0.4973], ["Y", 0.9615, 0.7332, 0.5368], ["O", 0.8479, 0.8718, 0.5797], ["O", 0.7146, 0.5784, 0.7109], ["O", 0.7278, 0.2045, 0.4955], ["O", 0.0931, 0.734, 0.7277], ["Y", 0.2509, 0.4821, 0.5257], ["O", 0.2598, 0.3024, 0.4962], ["O", 0.8031, 0.8076, 0.4956], ["Y", 0.8748, 0.3935, 0.5383], ["O", 0.2565, 0.9543, 0.9524], ["O", 0.7048, 0.2494, 0.9041], ["O", 0.5217, 0.3961, 0.9064], ["Y", 0.2367, 0.1585, 0.5534], ["O", 0.7166, 0.4255, 0.9494], ["O", 0.8298, 0.9923, 0.8417], ["O", 0.3902, 0.0073, 0.7988], ["O", 0.6334, 0.617, 0.4772], ["Y", 0.7803, 0.013, 0.7128], ["P", 0.4963, 0.163, 0.6706], ["P", 0.9998, 0.204, 0.6304], ["O", 0.4506, 0.0445, 0.6506], ["O", 0.2209, 0.6491, 0.491], ["P", 0.4082, 0.6351, 0.787], ["O", 0.5089, 0.2607, 0.6351], ["O", 0.0905, 0.1131, 0.6138], ["O", 0.4738, 0.5194, 0.801], ["Y", 0.7662, 0.0018, 0.5217], ["O", 0.9059, 0.129, 0.7494], ["O", 0.5666, 0.2482, 0.9658], ["Y", 0.0583, 0.5664, 0.7828], ["O", 0.6631, 0.1063, 0.5741], ["O", 0.962, 0.5208, 0.8446], ["O", 0.6894, 0.3794, 0.5693], ["O", 0.9443, 0.5659, 0.9213], ["O", 0.4529, 0.7829, 0.9517], ["O", 0.3829, 0.6361, 0.8865], ["O", 0.9341, 0.2734, 0.593], ["Y", 0.4829, 0.8759, 0.7556], ["P", 0.3878, 0.9982, 0.8487], ["O", 0.8335, 0.5758, 0.5516], ["O", 0.8772, 0.8694, 0.9866], ["Y", 0.5507, 0.7454, 0.8798], ["P", 0.1782, 0.307, 0.8293], ["Y", 0.4112, 0.3577, 0.7565], ["O", 0.0815, 0.8701, 0.5142], ["O", 0.0612, 0.7776, 0.9519], ["Y", 0.563, 0.2747, 0.5259], ["O", 0.4029, 0.2059, 0.7048], ["O", 0.1901, 0.5536, 0.6473], ["P", 0.0422, 0.8673, 0.7317], ["O", 0.1662, 0.0901, 0.4849], ["O", 0.461, 0.6671, 0.741], ["Y", 0.3303, 0.4631, 0.896], ["O", 0.4746, 0.4576, 0.504], ["O", 0.1334, 0.6352, 0.8759], ["O", 0.239, 0.342, 0.5834], ["O", 0.6321, 0.8042, 0.5869], ["Y", 0.8896, 0.381, 0.8984], ["O", 0.9375, 0.7388, 0.8653], ["O", 0.0408, 0.4796, 0.5029], ["O", 0.511, 0.9404, 0.8623], ["Y", 0.283, 0.6646, 0.7031], ["Y", 0.2595, 0.9533, 0.6537], ["Y", 0.7974, 0.8116, 0.8128], ["Y", 0.2545, 0.7567, 0.9214], ["Y", 0.6641, 0.5866, 0.5816], ["O", 0.1625, 0.1698, 0.8271], ["Y", 0.9258, 0.3074, 0.7202], ["O", 0.9671, 0.2923, 0.9535], ["O", 0.2415, 0.5566, 0.953], ["O", 0.2281, 0.762, 0.6345], ["Y", 0.8941, 0.6535, 0.6998], ["O", 0.8847, 0.2509, 0.8387], ["O", 0.381, 0.1196, 0.8726], ["P", 0.751, 0.8297, 0.6132], ["O", 0.3787, 0.8603, 0.4743], ["O", 0.6625, 0.6803, 0.8263], ["O", 0.729, 0.4098, 0.8426], ["O", 0.1203, 0.9571, 0.7081], ["P", 0.6224, 0.3321, 0.9293], ["O", 0.067, 0.2918, 0.6621], ["O", 0.5691, 0.9768, 0.501], ["O", 0.5785, 0.412, 0.7224], ["Y", 0.2571, 0.3669, 0.6514], ["O", 0.3557, 0.8502, 0.703], ["O", 0.6188, 0.6342, 0.9796], ["Y", 0.1946, 0.0938, 0.9037]]}, "definitions": "The barrier for holes is the channel's valence edge less the insulator's, and that for electrons is the insulator's conduction edge less the channel's. By our own rule, the glass's valence edge passes over one filled level for every 20 anions, which in oxides usually puts it 0.2 to 0.7 eV under the highest, and with nitrogen can put it further. Its conduction edge passes over up to as many empty levels that are spread over fewer than ten atoms.", "run_times": ["r²SCAN and HSE06 on the channel's crystal in our DFT code (8 atoms): 40 s on 16 vCPUs (AMD EPYC).", "melt, quench and vibrations of the glass with PET-MAD, 6 runs (101 atoms): 1,452 to 2,289 s each on 4 vCPUs (AMD EPYC).", "r²SCAN relaxation of the glass in our DFT code, 6 runs (101 atoms): 129 to 437 s each on 16 vCPUs (AMD EPYC).", "levels of the glass in our DFT code, once with HSE06 and twice with dielectric-dependent PBE0, 6 runs (101 atoms): 184 to 382 s each on 16 vCPUs (AMD EPYC).", "melt and quench of the insulator on the channel with PET-MAD, 10 runs (216 atoms): 576 to 1,354 s each on 16 vCPUs (AMD EPYC, Intel Xeon).", "r²SCAN relaxation of the stack in our DFT code, 10 runs (216 atoms): 161 to 466 s each on 16 vCPUs (AMD EPYC, Intel Xeon)."]}